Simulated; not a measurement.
{"material": "amorphous Si₆₆Zr₂₃Zn₁₁ oxide", "nominal_atomic_percent": {"O": 65.4, "Si": 22.84, "Zn": 3.81, "Zr": 7.96}, "how_its_cells_were_made": "The learned potential PET-MAD-S 1.6 cooled 6 melts of about 101 atoms (starting temperature 3800 to 4400 K) at 83 to 98 K/ps, with its pressure corrected to DFT's, to 45% of their starting temperature, and then to 300 K in a few ps. VASP, in r²SCAN+rVV10 without spin, then relaxed each glass's atoms and volume at 0 K. Springs kept the hot anions from pairing. So fast a quench leaves more disorder than a real glass has, and the composition may really crystallise or unmix.", "cell": "Number 3 of 6. One cell's values scatter about the glass's.", "atoms_in_the_cell": {"O": 66, "Si": 23, "Zn": 4, "Zr": 8}, "structure": {"method": "A learned potential's quench, last relaxed in r²SCAN+rVV10 by our DFT code.", "cubic_cell_side_angstrom": 11.075, "positions_angstrom": {"O": [[5.56, 9.69, 2.49], [2.03, 1.65, 10.97], [5.06, 4.79, 8.78], [10.02, 1.0, 1.58], [5.95, 2.79, 6.22], [9.08, 7.36, 3.41], [8.62, 8.58, 8.51], [0.83, 8.74, 4.49], [9.9, 4.69, 2.22], [6.24, 1.64, 0.14], [9.16, 3.15, 7.42], [5.47, 3.28, 2.07], [7.49, 5.24, 2.97], [6.47, 1.15, 8.26], [7.99, 3.02, 1.58], [5.18, 0.16, 6.09], [9.64, 8.52, 0.22], [3.48, 3.78, 0.48], [0.18, 2.49, 3.49], [3.0, 9.58, 3.29], [7.69, 4.54, 9.51], [0.93, 3.7, 1.01], [8.58, 3.23, 4.15], [6.17, 9.45, 8.36], [8.52, 0.11, 10.47], [8.05, 9.92, 1.85], [1.73, 0.61, 8.54], [0.29, 6.05, 4.99], [9.08, 10.09, 6.35], [2.56, 2.21, 2.46], [11.0, 0.08, 10.35], [2.43, 4.48, 7.01], [6.57, 6.86, 9.26], [10.04, 7.69, 6.52], [0.86, 3.46, 8.68], [4.23, 5.53, 2.36], [10.37, 5.22, 10.62], [4.46, 7.99, 5.91], [0.73, 8.73, 2.06], [5.73, 5.2, 0.17], [2.2, 4.33, 3.79], [9.77, 2.42, 10.43], [7.53, 7.34, 1.32], [4.39, 5.25, 5.05], [1.74, 7.76, 7.19], [7.41, 10.2, 4.35], [4.73, 10.37, 10.43], [7.71, 1.19, 5.95], [9.61, 0.53, 4.2], [6.7, 1.01, 2.68], [2.2, 10.15, 10.8], [10.93, 5.45, 7.59], [0.86, 0.06, 3.15], [8.93, 5.44, 5.85], [2.05, 2.13, 5.28], [2.82, 6.95, 3.79], [6.45, 5.16, 6.54], [7.37, 8.02, 6.31], [0.64, 8.25, 9.57], [3.75, 8.27, 0.75], [1.95, 6.03, 9.14], [3.3, 8.36, 9.27], [6.26, 7.33, 3.59], [0.61, 6.28, 1.55], [7.14, 9.06, 10.6], [3.85, 2.39, 7.66]], "Si": [[1.4, 9.63, 3.23], [9.75, 0.95, 11.05], [8.77, 8.59, 6.83], [6.58, 2.2, 1.59], [3.57, 9.3, 10.57], [1.91, 7.65, 8.74], [4.75, 4.45, 1.22], [10.65, 1.03, 3.08], [1.34, 4.93, 8.13], [7.65, 6.83, 2.84], [8.17, 8.73, 0.77], [7.06, 8.37, 9.12], [6.89, 10.49, 2.84], [6.28, 5.3, 9.7], [10.32, 6.12, 6.22], [3.38, 5.41, 3.79], [10.97, 4.91, 1.0], [8.53, 3.99, 2.75], [1.54, 0.38, 10.12], [2.27, 2.82, 0.97], [8.48, 11.06, 5.19], [6.19, 1.23, 6.67], [1.77, 2.74, 3.81]], "Zn": [[2.42, 7.87, 5.5], [0.46, 7.85, 0.35], [5.12, 9.54, 6.77], [10.13, 9.42, 9.64]], "Zr": [[7.96, 3.67, 6.01], [9.59, 3.92, 9.22], [2.02, 2.22, 7.33], [6.47, 0.15, 9.93], [4.58, 4.15, 6.99], [11.07, 7.15, 3.36], [4.28, 8.23, 2.61], [5.99, 6.8, 5.55]]}}, "density": {"method": "The volume that VASP's r²SCAN+rVV10 gave after the learned potential's quench.", "known_error": "It was 4% from the measured density (root mean square) in 45 oxide glasses and dense films.", "g_per_cm3": 3.29}, "thermal_conductivity": {"method": "Calculated by the harmonic theory of Allen and Feldman, in r²SCAN+rVV10 without spin, by our plane-wave PAW DFT code. That relaxed the cell's atoms again at its volume, to 0.003 eV/Å, and found its force constants by perturbation theory, at 500 eV and Γ. They were interpolated to 4×4×4 wavevectors, with the long-ranged forces of the Born charges. A mode's diffusivity sums its couplings to the others by the heat flux, and we gave that sum's delta function a Gaussian's standard deviation of 1.3 meV, which is four spacings of the lower half of the modes. The modes have Bose–Einstein statistics, and the structure is frozen at every temperature. Anharmonicity, the long free paths of sound waves, any electrons' heat and a film's interfaces are left out.", "known_error": "It usually reads low, and it failed its check on films. For about 55 bulk oxide glasses at room temperature, it gave a median 0.8 of the measured value, and 0.65 to 1.1 for eight in ten. About a quarter of those were measured as diffusivities, which we multiplied by our own heat capacities. For 19 oxide and nitride films the median was 0.8 too, but that range was 0.5 to 1.6, and it predicted the changes between one laboratory's films no better than assuming none. In–Zn and In–Ga–Zn oxides read 0.45 to 0.75, and no oxide of Hf or Zr could be checked. Other temperatures are nearly unchecked, and the cold values can be much lower still, as Si₃N₄'s was at 100 K.", "at_300_k_w_per_m_k": 0.828, "along_x_y_and_z_at_300_k_w_per_m_k": [0.806, 0.878, 0.799], "by_temperature_w_per_m_k": {"100 K": 0.444, "150 K": 0.596, "200 K": 0.698, "250 K": 0.772, "300 K": 0.828, "400 K": 0.906, "500 K": 0.956, "600 K": 0.988}}, "dielectric_response": {"method": "Perturbation theory in r²SCAN+rVV10 by our DFT code, on a shifted 2×2×2 mesh, with the ions' part from the harmonic modes at Γ. One soft mode can dominate that part in a cell.", "known_error": "These weren't themselves checked against measurements. In 356 oxide cells both constants were a median 2% above those of a method in VASP, whose static constant erred by about 25% against measured oxides. That one was 1.6 to 1.8 times too high for five of nine films with much La or Zr, and only 0.4 to 0.6 of the four highest measured constants, those of Nb₂O₅, SrTa₂O₆, LaLuO₃ and a bismuth borate.", "electronic_dielectric_constant": 2.81, "static_dielectric_constant": 7.37, "mean_born_charges_e": {"O": -1.86, "Si": 3.44, "Zn": 2.1, "Zr": 4.44}}, "run_times": ["r²SCAN+rVV10 relaxation, perturbation theory with a field and Allen–Feldman sums in our DFT code (101 atoms): 536 s on 16 vCPUs (Intel Xeon)."]}